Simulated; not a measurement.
{"formula": "La2Pd5Si3", "space_group": "Cmc2_1", "property": "orbital make-up of the electronic states", "method": {"name": "r²SCAN, with Löwdin's projections of the states", "program": "our DFT code", "known_error": "In our tests on 61 crystals, our DFT code and VASP agreed within 0.05 eV on a centre and 1 point on a share nine times in ten, but another choice of orbitals often changes a share by 10 to 60% of itself, and typically moves a centre by 0.1 eV, or by 0.3 for an early metal's d and 0.7 for a metal's p."}, "notes": ["Our DFT code projects the states on free atoms' orbitals, made orthogonal by Löwdin's method, and our own script averages over energy, so counts and shares are approximate.", "A shell's centre is the mean energy of the middle 80% of its filled states, over all its element's atoms, and its marks are the means around their 10% and 90% points. Its count includes its share of the bonds, so a formally empty shell has one too.", "Energies are from the Fermi level, and states are counted down to −12 eV, or −17 for La 5d and Si 3p. A shell may have gaps between its marks, so its centre is a mean and needn't be a level. Weight in a distant band can pull a mark far out, and the centre too.", "Densities of states are of both spins, and are converged to about 5%, except beside narrow peaks and in dips. Those at the Fermi level are averaged over about 0.1 eV, so beside a steep edge they take in its tail.", "The rest of the states lies in shells that aren't named, such as most elements' outer s, or in no orbital, as between the atoms. Most metals' empty p shells aren't projected on, so their neighbours' counts and shares take in part of that weight.", "The d shell of La is wide enough to take in part of the neighbours' states, so its weight in the filled states and at the Fermi level can be too high.", "The f shell of La is empty in the free atom, so its count is mixed in from other states, and its weight in the filled states and at the Fermi level depends much on the projection."], "caution": "The crystal's structure or ground state is in some doubt; see the notes after the results.", "values": {"filled_shells": {"La 5d": {"electrons_per_atom": 2.0, "centre_eV": -2.48, "lower_mark_eV": -6.7, "upper_mark_eV": -0.3}, "La 4f": {"electrons_per_atom": 0.2, "centre_eV": -2.0, "lower_mark_eV": -4.9, "upper_mark_eV": -0.2}, "Pd 4d": {"electrons_per_atom": 9.2, "centre_eV": -3.57, "lower_mark_eV": -5.2, "upper_mark_eV": -1.9}, "Si 3p": {"electrons_per_atom": 2.8, "centre_eV": -3.26, "lower_mark_eV": -5.7, "upper_mark_eV": -0.5}}, "states_at_the_fermi_level_per_eV_per_atom": 0.58, "mean_states_per_eV_per_atom_in_ranges_from_the_fermi_level": {"−1.5 to 0 eV": 0.52, "−0.3 to 0 eV": 0.55, "0 to 0.3 eV": 0.57, "0 to 1.5 eV": 0.46}, "shares_at_the_fermi_level_percent": {"Si 3p": 31, "La 5d": 29, "Pd 4d": 24, "La 4f": 3, "the rest": 13}, "states_at_the_fermi_level_per_eV_per_atom_of_its_element": {"La 5d": 0.84, "La 4f": 0.09, "Pd 4d": 0.28, "Si 3p": 0.6}}, "structure": {"cell": {"a": 4.286, "b": 25.271, "c": 7.054}, "sites": [["La", "4a", 0, 0.0458, 0], ["La", "4a", 0, 0.3367, 0.1771], ["Pd", "4a", 0, 0.0766, 0.568], ["Pd", "4a", 0, 0.2081, 0.026], ["Pd", "4a", 0, 0.2262, 0.4201], ["Pd", "4a", 0, 0.355, 0.6431], ["Pd", "4a", 0, 0.452, 0.8239], ["Si", "4a", 0, 0.1364, 0.302], ["Si", "4a", 0, 0.2612, 0.7358], ["Si", "4a", 0, 0.4644, 0.1652]], "relaxed_in": "r²SCAN", "starting_structure": "a calculated one from the Alexandria database"}, "ground_state": {"method": "r²SCAN", "program": "our DFT code", "energy_above_hull_meV_per_atom": 90, "magnetic_order": "none"}, "notes_on_the_results": {"notes": ["Within 1.5 eV of the Fermi level the density of states, per eV and atom and averaged over about 0.1 eV, is highest (0.66) at −0.65 eV. Within 1.5 eV of the Fermi level it is lowest (0.36) at +0.65 eV.", "The remaining notes are on the crystal's structure and ground state.", "Started from a learned potential's guess instead, DFT relaxes the crystal into another form, with space group Cmc2_1 and 19.15 Å³ per atom, which is 3 meV per atom lower."]}, "run_times": {"this_property": ["Our DFT code, r²SCAN single point with density of states (20 atoms, 405 k-points, 2,560-point k-mesh for the density of states): 13 min on 16 vCPUs (Intel Xeon)."]}}